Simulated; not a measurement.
{"material": "amorphous Hf₀.₉Tb₀.₁O₁.₉₅ on monolayer WSe₂", "family": "amorphous insulators on monolayer channels", "design": {"channel": "WSe2", "host": "Hf", "guest": "Tb", "share": 0.1, "nitrogen": 0}, "what": "one periodic stack of amorphous Hf₀.₉Tb₀.₁O₁.₉₅ and monolayer WSe₂, with two interfaces", "formula": "Hf36Tb4W12H8O82Se24", "method": "A stack is periodic, with one perfect trigonal prismatic sheet of 12 formula units between the two faces of a film of the insulator. The film was melted and quenched alone by the learned potential PET-MAD, with every mass set to 25 u, and four hydrogens on each face, which extra anions balance (two H₂O in an oxide). Restraints kept it within 21 Å, the anions apart, and each hydrogen on an anion near its face. That potential, with D3's dispersion, laid the sheet on the film and set the stack's height. Then r²SCAN+rVV10 relaxed its atoms for up to about eight steps at Γ, and r²SCAN at one other k-point lined up the sheet and the film's middle by the potentials at their atoms. The insulator's edges are medians over 6 cells of the glass alone, which PET-MAD quenched and r²SCAN relaxed. They are from PBE0 with 1/ε∞ of exact exchange, in one snapshot of PET-MAD's zero-point and 300 K vibrations. The sheet is cut from the 2H crystal, as r²SCAN+rVV10 relaxes that. Its edges are the free sheet's in HSE06, each moved as spin–orbit coupling moves r²SCAN's. The code is our DFT code, but for the crystal, the spin–orbit shifts and the glass's ε∞, which are VASP's.", "check_against_measurements": {"summary": "This method failed its check, against 20 barriers for holes by photoemission on MoS₂ and WS₂ of one or more layers. A change of insulator was 1.31 eV off (root mean square), where 0.5 was allowed and predicting no change gives 1.28. The values were 1.0 eV off, and the worst, one each of TiO₂ and ZnO, 2.5 eV. Three changes of channel on silica were 0.95 eV off, against 0.57. Six conduction edges by internal photoemission were from 0.4 eV too low to 1.4 eV too high. These figures are from before hydrogen was tethered to the anions in the melt. The channel's gap, which the barrier for electrons subtracts, is unchecked, as are the density, the permittivity and the bonds.", "properties": {}}, "known_limit": "Where our DFT code holds a lanthanide's 4f shell in the core, it uses pslibrary's PAW files with an added f projector. That projector was set by agreement with VASP, so a repeat in VASP isn't wholly independent.", "caveats": ["The barriers rest on the dipoles of the film's faces, which the potential and the assumed amount of hydrogen set, and the standard errors leave that out. The potential feels no long-range field, and nothing keeps a film unpolarised. So a stack's barriers are for the film's middle, between faces whose own can differ by 2 eV. An insulator that is grown on a sheet may meet it quite differently, and its screening of the sheet's gap isn't included.", "A stack has a gap if r²SCAN gives it over 0.3 eV at its one k-point. The others are averaged in, and the mean is unsound if they are the majority.", "The learned potential treated Tb as Y. DFT has Tb with its 4f shell in the core, so the edges leave out any 4f levels.", "By our own rule, a cell is partly crystallised if its cations' strongest Bragg peak is over half a perfect crystal's. Glassy ones have 0.15 to 0.4 of it, and some lie between.", "The hybrid's gaps of these glasses can miss those of real films by about 2 eV either way. Silica's is 9.9 eV against a measured 8.9 (Afanas'ev and Stesmans, 2000).", "The quick quench leaves defects in some films, such as molecules of water, or silicon with under four anions."], "this_stack": {"electron_barrier_ev": 1.295, "hole_barrier_ev": 2.933, "r2scan_gap_at_one_k_point_ev": 2.293}, "mean_of_all_stacks": {"electron_barrier_ev": 1.515, "hole_barrier_ev": 2.712, "percent_with_a_gap": 100.0}, "partly_crystallised": false, "strongest_bragg_peak_of_the_cations": 0.284, "closest_pair_across_without_hydrogen": {"atoms": "Se–O", "angstrom": 3.09}, "hydrogens_on_no_anion": 0, "oxygens_with_two_or_more_hydrogens": 0, "quench_ps": 13.8, "structure_from_learned_potential": {"lattice_angstrom": [[11.424, 0.0, 0.0], [-5.712, 9.894, 0.0], [0.0, 0.0, 25.945]], "sites_fractional": [["W", 0.1575, 0.6612, 0.0641], ["Se", 0.8257, 0.3291, 0.9979], ["Se", 0.8249, 0.3285, 0.1266], ["W", 0.3248, 0.9958, 0.0635], ["Se", 0.9933, 0.6628, 0.9997], ["Se", 0.9899, 0.6615, 0.1274], ["W", 0.1584, 0.1626, 0.0624], ["Se", 0.8258, 0.8289, 0.9983], ["Se", 0.8238, 0.8288, 0.1263], ["W", 0.3245, 0.495, 0.0626], ["Se", 0.9919, 0.1627, 0.9981], ["Se", 0.9914, 0.1618, 0.1265], ["W", 0.4914, 0.8286, 0.063], ["Se", 0.1583, 0.4966, 0.9989], ["Se", 0.1582, 0.494, 0.1275], ["W", 0.4897, 0.3269, 0.0617], ["Se", 0.1587, 0.9951, 0.9989], ["Se", 0.1578, 0.9964, 0.1272], ["W", 0.6579, 0.6627, 0.0619], ["Se", 0.3242, 0.3289, 0.9978], ["Se", 0.325, 0.3286, 0.1265], ["W", 0.8251, 0.9958, 0.0622], ["Se", 0.4908, 0.6626, 0.9982], ["Se", 0.492, 0.6617, 0.1265], ["W", 0.6587, 0.1622, 0.0622], ["Se", 0.3228, 0.8276, 0.0006], ["Se", 0.3253, 0.829, 0.1277], ["W", 0.826, 0.4949, 0.0624], ["Se", 0.4909, 0.1601, 0.9982], ["Se", 0.4927, 0.1632, 0.1266], ["W", 0.9918, 0.8291, 0.0631], ["Se", 0.659, 0.4954, 0.9981], ["Se", 0.6564, 0.4937, 0.1245], ["W", 0.9917, 0.3289, 0.0626], ["Se", 0.6572, 0.9944, 0.9983], ["Se", 0.6589, 0.996, 0.1265], ["O", 0.1731, 0.9884, 0.3499], ["O", 0.741, 0.2968, 0.6347], ["O", 0.0139, 0.5156, 0.7002], ["Hf", 0.3409, 0.1043, 0.8063], ["O", 0.4665, 0.476, 0.7638], ["Hf", 0.5912, 0.4208, 0.5285], ["Hf", 0.1964, 0.1367, 0.3964], ["O", 0.0323, 0.8123, 0.4338], ["O", 0.9752, 0.667, 0.3217], ["Hf", 0.0874, 0.5674, 0.5501], ["O", 0.2528, 0.9114, 0.6542], ["O", 0.2792, 0.0588, 0.4496], ["O", 0.5456, 0.7473, 0.5769], ["O", 0.6421, 0.5126, 0.34], ["O", 0.8294, 0.1253, 0.6172], ["Hf", 0.7953, 0.245, 0.5617], ["Hf", 0.2085, 0.8726, 0.4829], ["Hf", 0.1086, 0.9272, 0.6945], ["O", 0.7521, 0.7029, 0.429], ["O", 0.6073, 0.2548, 0.5281], ["Hf", 0.0324, 0.7765, 0.8266], ["O", 0.8917, 0.302, 0.3862], ["O", 0.9615, 0.977, 0.7093], ["Hf", 0.6599, 0.8859, 0.6338], ["O", 0.5405, 0.2727, 0.8014], ["O", 0.6079, 0.1697, 0.3088], ["O", 0.8909, 0.1688, 0.3101], ["Hf", 0.9804, 0.08, 0.4967], ["O", 0.5541, 0.7009, 0.6712], ["O", 0.0772, 0.9685, 0.6166], ["O", 0.6643, 0.7467, 0.7662], ["Hf", 0.6395, 0.0051, 0.4674], ["O", 0.0035, 0.9272, 0.519], ["Tb", 0.937, 0.4547, 0.8238], ["Hf", 0.9946, 0.0962, 0.6391], ["O", 0.3642, 0.2578, 0.5649], ["O", 0.9828, 0.562, 0.4353], ["Hf", 0.8088, 0.931, 0.7654], ["O", 0.0273, 0.7794, 0.7478], ["O", 0.8264, 0.8248, 0.3278], ["Hf", 0.5918, 0.34, 0.6568], ["Hf", 0.7376, 0.145, 0.3513], ["Hf", 0.4636, 0.6547, 0.7483], ["O", 0.1214, 0.4667, 0.2845], ["O", 0.9349, 0.6349, 0.8825], ["Hf", 0.9808, 0.391, 0.4522], ["Hf", 0.1139, 0.802, 0.3682], ["Tb", 0.3058, 0.638, 0.4399], ["O", 0.4417, 0.3909, 0.6708], ["O", 0.3931, 0.6581, 0.8166], ["O", 0.2861, 0.0066, 0.7415], ["O", 0.0793, 0.1828, 0.5664], ["O", 0.448, 0.3337, 0.4715], ["Hf", 0.134, 0.4733, 0.6555], ["O", 0.7483, 0.0347, 0.8067], ["Hf", 0.2864, 0.3227, 0.7202], ["Hf", 0.8047, 0.206, 0.6898], ["O", 0.7634, 0.6442, 0.533], ["Hf", 0.671, 0.1579, 0.8031], ["O", 0.0306, 0.2628, 0.6835], ["O", 0.9935, 0.0416, 0.4154], ["O", 0.0225, 0.7094, 0.5316], ["O", 0.6125, 0.1341, 0.7213], ["O", 0.889, 0.4285, 0.5191], ["Hf", 0.8798, 0.638, 0.4686], ["Hf", 0.5553, 0.472, 0.4082], ["O", 0.2613, 0.2164, 0.7832], ["O", 0.1398, 0.6789, 0.8203], ["O", 0.2491, 0.7232, 0.508], ["O", 0.4098, 0.8149, 0.7401], ["Hf", 0.2857, 0.085, 0.605], ["O", 0.4701, 0.5771, 0.4299], ["O", 0.9964, 0.3948, 0.5975], ["O", 0.4471, 0.2562, 0.384], ["Hf", 0.8146, 0.888, 0.3964], ["O", 0.8473, 0.564, 0.789], ["O", 0.4413, 0.9865, 0.4828], ["Tb", 0.4237, 0.8643, 0.5579], ["Hf", 0.6265, 0.4691, 0.7905], ["O", 0.4514, 0.148, 0.649], ["O", 0.2018, 0.154, 0.6718], ["O", 0.777, 0.9302, 0.4768], ["O", 0.8305, 0.8966, 0.6054], ["O", 0.1423, 0.4568, 0.402], ["Hf", 0.4755, 0.5469, 0.6174], ["Hf", 0.4855, 0.1709, 0.4586], ["O", 0.1925, 0.2676, 0.3491], ["O", 0.9446, 0.7257, 0.6511], ["O", 0.6933, 0.9688, 0.3874], ["O", 0.9269, 0.8944, 0.8222], ["O", 0.1657, 0.2267, 0.4703], ["O", 0.6493, 0.549, 0.86], ["O", 0.6488, 0.0421, 0.5436], ["O", 0.2546, 0.7935, 0.4091], ["Hf", 0.9278, 0.7975, 0.5786], ["Hf", 0.0623, 0.3311, 0.3385], ["Hf", 0.8007, 0.6525, 0.304], ["O", 0.2789, 0.9568, 0.5528], ["Hf", 0.2589, 0.341, 0.5338], ["Hf", 0.9055, 0.5989, 0.7105], ["O", 0.6211, 0.4789, 0.6047], ["O", 0.2754, 0.4407, 0.6065], ["O", 0.5039, 0.8087, 0.4758], ["Hf", 0.3454, 0.7987, 0.8212], ["O", 0.8469, 0.2971, 0.76], ["O", 0.6936, 0.4662, 0.4568], ["O", 0.1567, 0.4641, 0.5038], ["O", 0.2808, 0.4991, 0.7116], ["O", 0.2076, 0.6415, 0.6109], ["O", 0.8794, 0.1989, 0.4936], ["O", 0.4656, 0.0156, 0.8151], ["O", 0.776, 0.6392, 0.2302], ["O", 0.4032, 0.8323, 0.8938], ["O", 0.7506, 0.002, 0.701], ["O", 0.6999, 0.4681, 0.7125], ["O", 0.5114, 0.9317, 0.6367], ["Tb", 0.6161, 0.7128, 0.4977], ["O", 0.6327, 0.1528, 0.4216], ["O", 0.1973, 0.9464, 0.8464], ["Hf", 0.4261, 0.9727, 0.6968], ["O", 0.7703, 0.292, 0.8569], ["O", 0.4658, 0.5112, 0.5372], ["H", 0.7116, 0.5784, 0.2055], ["H", 0.0806, 0.5185, 0.2739], ["H", 0.6046, 0.1814, 0.2723], ["H", 0.4775, 0.2361, 0.3519], ["H", 0.8394, 0.6052, 0.8868], ["H", 0.9591, 0.9605, 0.8496], ["H", 0.6018, 0.5936, 0.8718], ["H", 0.4397, 0.9228, 0.9065]]}, "structure_after_r2scan": {"lattice_angstrom": [[11.424, 0.0, 0.0], [-5.712, 9.894, 0.0], [0.0, 0.0, 25.945]], "sites_fractional": [["W", 0.0755, 0.6462, 0.0617], ["Se", 0.7422, 0.3132, 0.9974], ["Se", 0.7431, 0.3129, 0.1266], ["W", 0.2419, 0.9793, 0.0622], ["Se", 0.9078, 0.6462, 0.998], ["Se", 0.9104, 0.6464, 0.1263], ["W", 0.0755, 0.1463, 0.0618], ["Se", 0.7426, 0.8128, 0.9975], ["Se", 0.7423, 0.8136, 0.1264], ["W", 0.2429, 0.4796, 0.0615], ["Se", 0.909, 0.1462, 0.9973], ["Se", 0.909, 0.1463, 0.1262], ["W", 0.4082, 0.8129, 0.0618], ["Se", 0.0756, 0.4797, 0.9971], ["Se", 0.076, 0.4793, 0.1258], ["W", 0.4083, 0.3123, 0.0619], ["Se", 0.0754, 0.9789, 0.9976], ["Se", 0.0753, 0.9798, 0.1265], ["W", 0.5756, 0.6469, 0.0619], ["Se", 0.2424, 0.3125, 0.9973], ["Se", 0.242, 0.313, 0.1262], ["W", 0.7427, 0.9797, 0.0618], ["Se", 0.4094, 0.647, 0.9972], ["Se", 0.4086, 0.6463, 0.1262], ["W", 0.5762, 0.1471, 0.0621], ["Se", 0.2407, 0.8131, 0.9977], ["Se", 0.2418, 0.8123, 0.1264], ["W", 0.7428, 0.4794, 0.0622], ["Se", 0.4089, 0.1457, 0.9975], ["Se", 0.4089, 0.1462, 0.1264], ["W", 0.9086, 0.8127, 0.0623], ["Se", 0.5759, 0.4795, 0.9977], ["Se", 0.5751, 0.4793, 0.1259], ["W", 0.9087, 0.3126, 0.0616], ["Se", 0.576, 0.9806, 0.9978], ["Se", 0.5757, 0.9795, 0.1262], ["O", 0.1866, 0.9882, 0.353], ["O", 0.7565, 0.2973, 0.6351], ["O", 0.0388, 0.5237, 0.7018], ["Hf", 0.3663, 0.1171, 0.8083], ["O", 0.4865, 0.4851, 0.7646], ["Hf", 0.6105, 0.4203, 0.5307], ["Hf", 0.2248, 0.1425, 0.3988], ["O", 0.026, 0.8059, 0.4317], ["O", 0.9819, 0.6666, 0.3211], ["Hf", 0.1109, 0.5747, 0.5497], ["O", 0.2666, 0.9129, 0.6571], ["O", 0.3074, 0.0637, 0.4522], ["O", 0.5656, 0.751, 0.5766], ["O", 0.6544, 0.5128, 0.3401], ["O", 0.8652, 0.1409, 0.623], ["Hf", 0.8231, 0.2541, 0.5642], ["Hf", 0.2095, 0.8774, 0.4856], ["Hf", 0.1473, 0.9568, 0.7007], ["O", 0.7572, 0.686, 0.4295], ["O", 0.638, 0.2603, 0.5313], ["Hf", 0.0514, 0.7805, 0.8231], ["O", 0.9214, 0.3014, 0.3869], ["O", 0.9864, 0.9951, 0.7097], ["Hf", 0.6888, 0.902, 0.6281], ["O", 0.5648, 0.2848, 0.8016], ["O", 0.6354, 0.1595, 0.3097], ["O", 0.9224, 0.171, 0.3106], ["Hf", 0.0103, 0.0818, 0.4992], ["O", 0.5875, 0.7167, 0.6699], ["O", 0.0944, 0.9653, 0.6216], ["O", 0.6953, 0.7489, 0.765], ["Hf", 0.6761, 0.0153, 0.4706], ["O", 0.0598, 0.9408, 0.519], ["Tb", 0.9673, 0.4647, 0.82], ["Hf", 0.0291, 0.1102, 0.64], ["O", 0.3926, 0.2644, 0.5663], ["O", 0.0072, 0.5628, 0.4344], ["Hf", 0.8284, 0.9374, 0.7644], ["O", 0.043, 0.7889, 0.7429], ["O", 0.8422, 0.8243, 0.3309], ["Hf", 0.6062, 0.3442, 0.6571], ["Hf", 0.7691, 0.1422, 0.3525], ["Hf", 0.4939, 0.6681, 0.7473], ["O", 0.1552, 0.472, 0.2858], ["O", 0.9704, 0.6384, 0.8799], ["Hf", 0.009, 0.3932, 0.4521], ["Hf", 0.1205, 0.7994, 0.3685], ["Tb", 0.3257, 0.6502, 0.4396], ["O", 0.4611, 0.3972, 0.6714], ["O", 0.428, 0.677, 0.8163], ["O", 0.3227, 0.0217, 0.7429], ["O", 0.1133, 0.1874, 0.5678], ["O", 0.4668, 0.3369, 0.4738], ["Hf", 0.1624, 0.487, 0.6557], ["O", 0.7633, 0.0372, 0.8059], ["Hf", 0.3007, 0.3322, 0.7182], ["Hf", 0.8049, 0.2005, 0.6918], ["O", 0.784, 0.6442, 0.5322], ["Hf", 0.6913, 0.1656, 0.8057], ["O", 0.1012, 0.2859, 0.6842], ["O", 0.0222, 0.0454, 0.4188], ["O", 0.0378, 0.7084, 0.5298], ["O", 0.624, 0.1378, 0.7236], ["O", 0.9142, 0.4324, 0.5186], ["Hf", 0.8914, 0.6241, 0.4682], ["Hf", 0.5758, 0.4788, 0.4096], ["O", 0.2784, 0.2179, 0.7791], ["O", 0.1648, 0.6914, 0.8118], ["O", 0.2653, 0.7329, 0.5069], ["O", 0.4361, 0.8259, 0.7395], ["Hf", 0.3039, 0.0873, 0.604], ["O", 0.484, 0.5773, 0.4326], ["O", 0.0197, 0.4021, 0.5988], ["O", 0.4706, 0.2591, 0.3857], ["Hf", 0.8464, 0.8835, 0.4014], ["O", 0.8726, 0.5747, 0.7875], ["O", 0.488, 0.0069, 0.4874], ["Tb", 0.4453, 0.8688, 0.5559], ["Hf", 0.6498, 0.4822, 0.7899], ["O", 0.4704, 0.1494, 0.6469], ["O", 0.2343, 0.1605, 0.6707], ["O", 0.8092, 0.9263, 0.4809], ["O", 0.8585, 0.9104, 0.5978], ["O", 0.1695, 0.4611, 0.4024], ["Hf", 0.5001, 0.5582, 0.6188], ["Hf", 0.518, 0.178, 0.4588], ["O", 0.2212, 0.2717, 0.3509], ["O", 0.9366, 0.6932, 0.6409], ["O", 0.7319, 0.973, 0.3925], ["O", 0.9494, 0.9022, 0.8201], ["O", 0.1892, 0.2344, 0.4712], ["O", 0.6795, 0.5577, 0.8602], ["O", 0.6868, 0.0387, 0.5496], ["O", 0.2634, 0.8023, 0.4116], ["Hf", 0.9488, 0.7994, 0.5783], ["Hf", 0.0912, 0.334, 0.3388], ["Hf", 0.8087, 0.6522, 0.3027], ["O", 0.3014, 0.958, 0.5535], ["Hf", 0.2902, 0.3512, 0.5332], ["Hf", 0.9261, 0.6047, 0.7074], ["O", 0.6419, 0.4846, 0.6058], ["O", 0.3009, 0.4523, 0.6048], ["O", 0.53, 0.8188, 0.4759], ["Hf", 0.3678, 0.8075, 0.8207], ["O", 0.8676, 0.2964, 0.7586], ["O", 0.7081, 0.4526, 0.4568], ["O", 0.1844, 0.4742, 0.5044], ["O", 0.3179, 0.5244, 0.7081], ["O", 0.233, 0.6523, 0.6099], ["O", 0.905, 0.1998, 0.495], ["O", 0.4883, 0.0246, 0.8205], ["O", 0.7692, 0.6383, 0.2297], ["O", 0.3813, 0.8133, 0.8959], ["O", 0.7591, 0.9989, 0.7009], ["O", 0.7203, 0.4674, 0.7129], ["O", 0.5349, 0.9406, 0.6352], ["Tb", 0.6333, 0.7128, 0.4983], ["O", 0.6671, 0.1588, 0.4229], ["O", 0.2135, 0.9542, 0.8425], ["Hf", 0.4448, 0.9736, 0.6945], ["O", 0.7992, 0.3038, 0.856], ["O", 0.4908, 0.5164, 0.5389], ["H", 0.6939, 0.5861, 0.207], ["H", 0.1216, 0.485, 0.2536], ["H", 0.6286, 0.1667, 0.2731], ["H", 0.5004, 0.2429, 0.3527], ["H", 0.8752, 0.605, 0.8872], ["H", 0.9888, 0.9708, 0.8464], ["H", 0.6328, 0.597, 0.8773], ["H", 0.4192, 0.8941, 0.9163]]}, "definitions": "The barrier for holes is the channel's valence edge less the insulator's, and that for electrons is the insulator's conduction edge less the channel's. By our own rule, the glass's valence edge passes over one filled level for every 20 anions, which in oxides usually puts it 0.2 to 0.7 eV under the highest, and with nitrogen can put it further. Its conduction edge passes over up to as many empty levels that are spread over fewer than ten atoms.", "run_times": ["r²SCAN and HSE06 on the channel in our DFT code, 2 runs (3 to 12 atoms): 24 to 45 s each on 16 vCPUs (AMD EPYC, Intel Xeon).", "melt, quench and vibrations of the glass with PET-MAD, 6 runs (106 atoms): 984 to 2,112 s each on 4 vCPUs (AMD EPYC, Intel Xeon).", "r²SCAN relaxation of the glass in our DFT code, 6 runs (106 atoms): 110 to 734 s each on 16 vCPUs (AMD EPYC).", "levels of the glass in our DFT code, once with HSE06 and twice with dielectric-dependent PBE0, 6 runs (106 atoms): 487 to 1,004 s each on 16 vCPUs (AMD EPYC, Intel Xeon).", "melt and quench of the film with PET-MAD, 16 runs (130 atoms): 1,144 to 5,688 s each on 4 vCPUs (AMD EPYC, Intel Xeon).", "relaxation of the sheet on the film with PET-MAD and D3, 16 runs (166 atoms): 250 to 602 s each on 4 vCPUs (AMD EPYC, Intel Xeon).", "r²SCAN+rVV10 relaxation of the stack in our DFT code, 16 runs (166 atoms): 117 to 175 s each on 16 vCPUs (AMD EPYC, Intel Xeon)."]}